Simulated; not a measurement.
{"series": "Loss of a proton from M(VI) with 2 × glycinate, at a net charge of 0", "what_changes": "the element M", "about": "These values are gathered from the members' own records, and the series may have further members that aren't given here. A pair of members is compared in the methods that have both. The methods disagree on it if two put it in opposite orders, each by more than any stated margin, and it's otherwise too close to tell if one is within that margin. Signs are counted likewise. A percentage is null where the mean size is within the margin. Agreement between methods doesn't show that they're right.", "quantities": [{"quantity": "pKa, with 12 outer waters", "methods_and_checks": ["Single points in def2-TZVPD and SMD water, with any CCSD(T) in a local approximation (DLPNO) and near its basis limit, on B3LYP-D4's structures and vibrations of the lowest forms that a learned potential proposed, at 25 °C. Any CCSD(T) has ωB97M-V's outer waters. All methods share their arrangements, which scatter by about 6 kJ/mol a solute, so small differences between members may be chance. Against 183 pKa values of complexes and oxoacids that were measured, or follow from measured constants, ωB97M-V's values with 12 outer waters were 1.6 powers of ten off on average (26% of their mean size), with a mean error of −0.3. The other methods' average misses were: PBE0-D3(BJ) 2.2, r²SCAN-D4 2.6, CCSD(T) 2.1 (on 81). Between like-charged cases that differ only in the ion or the ligand, the 1548 changes were off by 55% of their measured mean size, and 90% of the 1221 of a power of ten or more had the right sign. Within one oxidation state, the 563 changes were off by 80% of their measured mean size, and 85% of the 362 of a power of ten or more had the right sign. The check of ωB97M-V, whose marks were 2 powers of ten, 50% and 85%, was missed. ", "The local approximation can err more for a metal's oxo ions than for other species. On seven such reactions it was within 0.04 eV of canonical CCSD(T) for four, and off by 1.0, 2.2 and 2.3 powers of ten for the rest, the last being for HMnO₄'s pKa with no outer waters, which it puts at −2.0 against the canonical −4.3 (about 50% off)."], "members": [{"member": "Mo", "note": "[MoO₂(C₂H₄NO₂)(C₂H₅NO₂)(OH)] ⇌ [MoO₃(C₂H₄NO₂)(C₂H₅NO₂)]⁻ + H⁺.", "ωB97M-V": 1.0, "PBE0-D3(BJ)": 0.5, "r²SCAN-D4": -0.6, "CCSD(T)": 1.9}, {"member": "W", "note": "[WO₂(C₂H₄NO₂)(C₂H₅NO₂)(OH)] ⇌ [WO₃(C₂H₄NO₂)(C₂H₅NO₂)]⁻ + H⁺.", "ωB97M-V": 0.2, "PBE0-D3(BJ)": 0.1, "r²SCAN-D4": -1.3, "CCSD(T)": 1.3}], "agreement": {"margin": 0.5, "all methods": {"on_each_member's_sign": {"agree": 0, "disagree": 2}, "on_each_pair's_order": {"agree": 0, "disagree": 0, "too_close_to_tell": 1}}, "PBE0-D3(BJ) against ωB97M-V": {"on_each_member's_sign": {"agree": 0, "disagree": 0, "too_close_to_tell": 2}, "on_each_pair's_order": {"agree": 0, "disagree": 0, "too_close_to_tell": 1}, "mean_difference": -0.3, "mean_absolute_difference_as_percent_of_the_mean_size": 50.0, "mean_absolute_difference_in_changes_between_members_as_percent_of_their_mean_size": 50.0}, "r²SCAN-D4 against ωB97M-V": {"on_each_member's_sign": {"agree": 0, "disagree": 1, "too_close_to_tell": 1}, "on_each_pair's_order": {"agree": 1, "disagree": 0}, "mean_difference": -1.55, "mean_absolute_difference_as_percent_of_the_mean_size": 258.3, "mean_absolute_difference_in_changes_between_members_as_percent_of_their_mean_size": 12.5}, "CCSD(T) against ωB97M-V": {"on_each_member's_sign": {"agree": 1, "disagree": 0, "too_close_to_tell": 1}, "on_each_pair's_order": {"agree": 1, "disagree": 0}, "mean_difference": 1.0, "mean_absolute_difference_as_percent_of_the_mean_size": 166.7, "mean_absolute_difference_in_changes_between_members_as_percent_of_their_mean_size": 25.0}}}, {"quantity": "pKa, with no outer waters", "methods_and_checks": ["Single points in def2-TZVPD and SMD water, with any CCSD(T) in a local approximation (DLPNO) and near its basis limit, on B3LYP-D4's structures and vibrations of the lowest forms that a learned potential proposed, at 25 °C. Each species' form was chosen by ωB97M-V, allowing for outer waters, and so needn't be its lowest without them, or in another method. Against 184 pKa values of complexes and oxoacids that were measured, or follow from measured constants, ωB97M-V's values with no outer waters were 3.7 powers of ten off on average (61% of their mean size), with a mean error of −1.6. The other methods' average misses were: PBE0-D3(BJ) 3.7, r²SCAN-D4 3.6, LC-ωPBE-D3(BJ) 3.8, CCSD(T) 4.3 (on 98). Between like-charged cases that differ only in the ion or the ligand, the 1583 changes were off by 91% of their measured mean size, and 87% of the 1256 of a power of ten or more had the right sign. Within one oxidation state, the 564 changes were off by 118% of their measured mean size, and 85% of the 363 of a power of ten or more had the right sign. The check of ωB97M-V, whose marks were 2 powers of ten, 50% and 85%, was missed. ", "The local approximation can err more for a metal's oxo ions than for other species. On seven such reactions it was within 0.04 eV of canonical CCSD(T) for four, and off by 1.0, 2.2 and 2.3 powers of ten for the rest, the last being for HMnO₄'s pKa with no outer waters, which it puts at −2.0 against the canonical −4.3 (about 50% off)."], "members": [{"member": "Mo", "note": "[MoO₂(C₂H₄NO₂)(C₂H₅NO₂)(OH)] ⇌ [MoO₃(C₂H₄NO₂)(C₂H₅NO₂)]⁻ + H⁺.", "ωB97M-V": 5.1, "PBE0-D3(BJ)": 7.1, "r²SCAN-D4": 6.4, "LC-ωPBE-D3(BJ)": 7.8, "CCSD(T)": 7.6}, {"member": "W", "note": "[WO₂(C₂H₄NO₂)(C₂H₅NO₂)(OH)] ⇌ [WO₃(C₂H₄NO₂)(C₂H₅NO₂)]⁻ + H⁺.", "ωB97M-V": 4.4, "PBE0-D3(BJ)": 6.1, "r²SCAN-D4": 4.9, "LC-ωPBE-D3(BJ)": 7.2, "CCSD(T)": 7.1}], "agreement": {"margin": 0.5, "all methods": {"on_each_member's_sign": {"agree": 2, "disagree": 0}, "on_each_pair's_order": {"agree": 0, "disagree": 0, "too_close_to_tell": 1}}, "PBE0-D3(BJ) against ωB97M-V": {"on_each_member's_sign": {"agree": 2, "disagree": 0}, "on_each_pair's_order": {"agree": 1, "disagree": 0}, "mean_difference": 1.85, "mean_absolute_difference_as_percent_of_the_mean_size": 38.9, "mean_absolute_difference_in_changes_between_members_as_percent_of_their_mean_size": 42.9}, "r²SCAN-D4 against ωB97M-V": {"on_each_member's_sign": {"agree": 2, "disagree": 0}, "on_each_pair's_order": {"agree": 1, "disagree": 0}, "mean_difference": 0.9, "mean_absolute_difference_as_percent_of_the_mean_size": 18.9, "mean_absolute_difference_in_changes_between_members_as_percent_of_their_mean_size": 114.3}, "LC-ωPBE-D3(BJ) against ωB97M-V": {"on_each_member's_sign": {"agree": 2, "disagree": 0}, "on_each_pair's_order": {"agree": 1, "disagree": 0}, "mean_difference": 2.75, "mean_absolute_difference_as_percent_of_the_mean_size": 57.9, "mean_absolute_difference_in_changes_between_members_as_percent_of_their_mean_size": 14.3}, "CCSD(T) against ωB97M-V": {"on_each_member's_sign": {"agree": 2, "disagree": 0}, "on_each_pair's_order": {"agree": 0, "disagree": 0, "too_close_to_tell": 1}, "mean_difference": 2.6, "mean_absolute_difference_as_percent_of_the_mean_size": 54.7, "mean_absolute_difference_in_changes_between_members_as_percent_of_their_mean_size": 28.6}}}]}